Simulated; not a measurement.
{"formula": "Ca3InAl", "space_group": "Cmcm", "property": "Bader charges", "method": {"name": "r²SCAN, with Bader's analysis of the density", "program": "our DFT code", "known_error": "In our tests on over 100 crystals, our DFT code's and VASP's mean charges of an element differed by 0.01 e in the median, and by about 0.3 e at most, in perchlorates, where our DFT code's match a calculation with all the electrons."}, "notes": ["Sites are numbered by element in the order of the structure's list, and are given only where an element's atoms differ by 0.05 e or more.", "A Bader charge is not an oxidation state: in a salt it's usually smaller, and in an alloy it also counts how the atoms share the space.", "Our own script averages the atoms' charges, and gives any maximum of the density on a bond between two like atoms of a non-metal or metalloid to those atoms.", "Electrons between the atoms, as in an electride, count as an atom's unless the density has a maximum there."], "values": {"mean_charges_e": {"Ca": 1.22, "In": -1.87, "Al": -1.77}, "charges_of_unlike_sites_e": {"Ca1": 1.18, "Ca2": 1.29, "Ca3": 1.18}, "mean_basin_volumes_Å3": {"Ca": 18.1, "In": 49.6, "Al": 46.9}}, "structure": {"cell": {"a": 5.316, "b": 21.379, "c": 5.303}, "sites": [["Ca", "4c", 0, 0.0718, 0.25], ["Ca", "4c", 0, 0.2499, 0.25], ["Ca", "4c", 0, 0.4279, 0.25], ["In", "4c", 0, 0.6593, 0.25], ["Al", "4c", 0, 0.8412, 0.25]], "relaxed_in": "r²SCAN", "starting_structure": "a calculated one from the Alexandria database"}, "ground_state": {"method": "r²SCAN", "program": "our DFT code", "energy_above_hull_meV_per_atom": 89, "magnetic_order": "none"}, "run_times": {"this_property": ["Our DFT code, r²SCAN single point with Bader charges (10 atoms, 320 k-points): 28 s on 4 vCPUs (AMD EPYC)."]}}